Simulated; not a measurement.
{"formula": "ScIr2Ga3", "space_group": "Cmcm", "property": "optical response and colour of a metal", "method": {"name": "r²SCAN", "program": "dft", "known_error": "In our tests on 21 metals, its reflectance near 633 nm missed the measured one by 4 percentage points in the median, but by 19 to 28 in copper, TiN and AuAl₂, and in an earlier test by 38 in VN."}, "notes": ["The spectrum is that of independent particles, without local fields or spin–orbit coupling. The free electrons' damping isn't calculated, but taken as 0.1 eV. The transitions between bands are smeared by 0.1 eV, and their lifetimes, which would smooth peaks and dips, are left out.", "A reflectance is a flat surface's at normal incidence, and the colour is that of its mirror reflection in daylight. They and ε are means over polarisations. The film is free-standing and has that mean ε, and the sunlight is AM1.5G. The sphere is far smaller than the wavelength, and a value for a range is a mean over photon energy.", "The lowest plasmon is taken as the first energy at which ε₁ rises through zero with an ε₂ under 2, or under 5 if that zero is sharp. The strongest peak of energy loss can lie far higher. Over 8 eV ε₁ often grazes zero, so the plasmon can be many eV wide, and another zero could have counted. Its energy hasn't been tested against measurement."], "structure": {"cell": {"a": 8.905, "b": 7.946, "c": 5.611}, "sites": [["Sc", "4c", 0, 0.1093, 0.25], ["Ir", "8e", 0.2656, 0, 0], ["Ga", "4c", 0, 0.4795, 0.25], ["Ga", "8g", 0.1571, 0.7693, 0.25]], "relaxed_in": "r²SCAN", "starting_structure": "a calculated one from the Alexandria database"}, "values": {"unscreened_plasma_energy_of_free_electrons_eV": 4.6, "least_unscreened_plasma_energy_over_polarisations_eV": 3.8, "polarisation_of_plasmon_and_onset": "along b", "lowest_plasmon_eV": 14.77, "interband_onset_eV": null, "reflectance_percent": {"450 nm": 47, "550 nm": 53, "633 nm": 56, "650 nm": 56}, "permittivity_at_633_nm": {"ε1": -2.8, "ε2": 21}, "interband_ε2": {"0.5 eV": 30, "0.75 eV": 33, "1 eV": 39, "1.25 eV": 29, "1.5 eV": 20, "2 eV": 20, "3 eV": 11, "5 eV": 9.7}, "plasmonic_quality_−ε1/ε2_at_633_nm": 0.13, "colour_CIELAB": {"L*": 78, "a*": 0, "b*": 6, "C*": 6}, "sunlight_absorbed_by_an_opaque_piece_percent": 43, "daylight_through_a_10_nm_film_percent": 27, "width_of_hyperbolic_range_eV": 0.0, "absorption_of_a_small_sphere_in_water_um2_per_um3": {"400 to 700 nm": 17, "700 to 1350 nm": 5.4}, "mean_interband_ε2_from_800_to_2500_nm": 31}, "ground_state": {"method": "r²SCAN", "program": "dft", "energy_above_hull_meV_per_atom": 92, "magnetic_order": "none"}, "notes_on_the_results": {"notes": ["The free electrons' plasma energy is 4.60 eV (4.3 along a, 5.5 along b and 3.8 along c). The plasmon is given for light polarised along b, where the crystal conducts best. With the transitions between bands, the lowest plasmon lies at 14.77 eV, where that polarisation's ε₁ rises through zero and ε₂, with the free electrons' part, is 1.2.", "Up to 8 eV, the mean ε₂ of the transitions between bands has a local peak of 39 at 1.0 eV. For light polarised along b, the ε₂ of the transitions between bands is already over 1 at 0.3 eV, the lowest energy that is looked at, so no onset is given. A clear window, in which it stays under 1 just above the plasmon, is looked for only where the plasmon lies under 5 eV.", "At 633 nm, by axis, ε is −5.5 + 32i along a, −5.2 + 19i along b and 2.2 + 13i along c. Depending on the polarisation, it reflects 64% along a, 58% along b and 44% along c, a contrast of 20 points.", "The absorption of a small sphere of it in water has no strong, clear peak between 0.5 and 5 eV, but rises to 50 μm² per μm³ by 5 eV. The sphere's plasmon needs ε₁ near −3.5 and a small ε₂.", "From 1.31 eV to 5.68 eV, ε₁ is negative for one polarisation and positive for another, and that is the widest of several such stretches. But to count as hyperbolic it has to be larger in size than ε₂ in both, and no such range is 0.05 eV wide. Within that stretch it comes nearest at 2.36 eV, where ε is −9.5 + 15i along a, −3.4 + 15i along b and 7.2 + 11i along c."]}, "run_times": {"this_property": ["r²SCAN single point with independent-particle optics (12 atoms, 288 k-points, 176 bands, k·p interpolation between the k-points): 4.6 min on 4 vCPUs (Intel Xeon)."]}}